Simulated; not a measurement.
{"formula": "Sc2RhSi2", "space_group": "C2/m", "property": "Bader charges", "method": {"name": "r²SCAN, with Bader's analysis of the density", "program": "our DFT code", "known_error": "In our tests on over 100 crystals, our DFT code's and VASP's mean charges of an element differed by 0.01 e in the median, and by about 0.3 e at most, in perchlorates, where our DFT code's match a calculation with all the electrons."}, "notes": ["Sites are numbered by element in the order of the structure's list, and are given only where an element's atoms differ by 0.05 e or more.", "A Bader charge is not an oxidation state: in a salt it's usually smaller, and in an alloy it also counts how the atoms share the space.", "Our own script averages the atoms' charges, and gives any maximum of the density on a bond between two like atoms of a non-metal or metalloid to those atoms.", "Electrons between the atoms, as in an electride, count as an atom's unless the density has a maximum there."], "values": {"mean_charges_e": {"Sc": 1.55, "Rh": -1.44, "Si": -0.83}, "charges_of_unlike_sites_e": {"Si1": -0.26, "Si2": -1.41}, "mean_basin_volumes_Å3": {"Sc": 11.4, "Rh": 21.2, "Si": 20.5}}, "structure": {"cell": {"a": 10.076, "b": 4.032, "c": 9.511, "beta": 118.28}, "sites": [["Sc", "4i", 0.0018, 0, 0.1751], ["Sc", "4i", 0.1818, 0, 0.6068], ["Rh", "4i", 0.2756, 0, 0.1299], ["Si", "4i", 0.363, 0, 0.9308], ["Si", "4i", 0.4825, 0, 0.6198]], "relaxed_in": "r²SCAN", "starting_structure": "a calculated one from the Alexandria database"}, "ground_state": {"method": "r²SCAN", "program": "our DFT code", "energy_above_hull_meV_per_atom": 18, "magnetic_order": "none"}, "run_times": {"this_property": ["Our DFT code, r²SCAN single point with Bader charges (10 atoms, 540 k-points): 14 s on 16 vCPUs (AMD EPYC)."]}}